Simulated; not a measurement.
{"formula": "MoCr4Al", "space_group": "F-43m", "property": "orbital make-up of the electronic states", "method": {"name": "r²SCAN, with Löwdin's projections of the states", "program": "our DFT code", "known_error": "In our tests on 61 crystals, our DFT code and VASP agreed within 0.05 eV on a centre and 1 point on a share nine times in ten, but another choice of orbitals often changes a share by 10 to 60% of itself, and typically moves a centre by 0.1 eV, or by 0.3 for an early metal's d and 0.7 for a metal's p."}, "notes": ["Our DFT code projects the states on free atoms' orbitals, made orthogonal by Löwdin's method, and our own script averages over energy, so counts and shares are approximate.", "A shell's centre is the mean energy of the middle 80% of its filled states, over all its element's atoms, and its marks are the means around their 10% and 90% points. Its count includes its share of the bonds, so a formally empty shell has one too.", "Energies are from the Fermi level, and states are counted down to −17 eV. A shell may have gaps between its marks, so its centre is a mean and needn't be a level. Weight in a distant band can pull a mark far out, and the centre too.", "Densities of states are of both spins, and are converged to about 5%, except beside narrow peaks and in dips. Those at the Fermi level are averaged over about 0.1 eV, so beside a steep edge they take in its tail.", "The rest of the states lies in shells that aren't named, such as most elements' outer s, or in no orbital, as between the atoms. Most metals' empty p shells aren't projected on, so their neighbours' counts and shares take in part of that weight.", "The remaining notes are on the crystal's structure and ground state.", "r²SCAN puts the magnetic metals Cr, Fe and Co too low in energy beside many of their compounds, so one that has been made can seem unstable, most of all where that element is among its competing phases."], "values": {"filled_shells": {"Mo 4d": {"electrons_per_atom": 5.3, "centre_eV": -2.58, "lower_mark_eV": -4.6, "upper_mark_eV": -1.0}, "Cr 3d": {"electrons_per_atom": 5.2, "centre_eV": -2.31, "lower_mark_eV": -4.2, "upper_mark_eV": -0.8}, "Al 3p": {"electrons_per_atom": 2.3, "centre_eV": -3.65, "lower_mark_eV": -5.5, "upper_mark_eV": -1.6}}, "states_at_the_fermi_level_per_eV_per_atom": 0.55, "mean_states_per_eV_per_atom_in_ranges_from_the_fermi_level": {"−1.5 to 0 eV": 0.83, "−0.3 to 0 eV": 0.54, "0 to 0.3 eV": 0.58, "0 to 1.5 eV": 1.11}, "shares_at_the_fermi_level_percent": {"Cr 3d": 80, "Mo 4d": 11, "Al 3p": 3, "the rest": 7}, "states_at_the_fermi_level_per_eV_per_atom_of_its_element": {"Mo 4d": 0.35, "Cr 3d": 0.65, "Al 3p": 0.087}}, "structure": {"cell": {"a": 6.724}, "sites": [["Mo", "4a", 0, 0, 0], ["Cr", "16e", 0.6248, 0.6248, 0.6248], ["Al", "4c", 0.25, 0.25, 0.25]], "relaxed_in": "r²SCAN", "starting_structure": "a calculated one from the Alexandria database"}, "ground_state": {"method": "r²SCAN", "program": "our DFT code", "energy_above_hull_meV_per_atom": 246, "magnetic_order": "none"}, "notes_on_the_results": {"notes": ["Within 1.5 eV of the Fermi level the density of states, per eV and atom and averaged over about 0.1 eV, is highest (1.97) at +1.25 eV. Within 1.5 eV of the Fermi level it is lowest (0.22) at −0.60 eV."]}, "run_times": {"this_property": ["Our DFT code, r²SCAN single point with density of states (6 atoms, 9×9×9 k-mesh, 17×17×17 k-mesh for the density of states): 29 s on 4 vCPUs (AMD EPYC)."]}}